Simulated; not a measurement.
{"subject": "A step of wet etching: the Si–C bond of Si(OH)F₂–CH₂SiH₃, attacked in water by HF, with 3 further water molecules", "context": "The cluster is a free molecule that stands for one site of SiC or SiCO, with no lattice to hold it. The etchant is met in dilute HF. Clusters and etchants are crossed systematically, so this needn't be a workable etch, and one step's rate isn't a film's etch rate.", "cluster_smiles": "O[Si:1](F)(F)[CH2:2][SiH3]", "etchant_smiles": "[FH:3]", "numbered_atoms": "1 is the centre, 2 leaves it, and 3 or an atom like it attacks. Protons on N, O, S and halogens are free to move, so the names are of the starting forms.", "total_charge": 0, "method": {"search": "A learned potential (OrbMol-v2), with a correction for the solvent that we fitted to DFT, searched at random for the complexes, intermediates and saddles, with protons passing directly or by way of the other molecules. It kept only paths on which the named etchant breaks the named bond, though a water may bind the centre too, and which leave the cluster's other bonds whole. So an attack by another of the molecules, on another bond or on a capping group may be faster. Most of that search ran on a quicker network that we taught to copy the potential, which then refined the lowest. All structures are closed shells, so no path by way of radicals, or of the solid's own electrons and holes, was searched.", "structures_and_vibrations": "B3LYP-D4 in PySCF, in a C-PCM continuum of water with SMD's radii (but at least 2 Å for metals), then converged the lowest candidates, followed each saddle downhill to both its ends by relaxations in short steps, and gave the vibrations, by differences of its forces. Its basis is def2-SVP on H to F, and def2-TZVP on heavier atoms without the main groups' f functions, with diffuse functions on N, chalcogens and halogens. Every structure, vibration and energy here is from DFT or beyond. ", "energies": "Final energies are single points by PySCF, in the def2-TZVPD basis with density fitting, in SMD's continuum of water at 25 °C, with SMD18's radii for Br and I and at least 2 Å for each metal. Elements past Kr have def2's scalar-relativistic core potentials, and there is no other relativity, no spin–orbit coupling and no counterpoise correction. The second continuum is C-PCM, with 1.2 times the van der Waals radii (1.32 Å for H, and at least 2.4 Å for metals) and no surface tensions. The values in a vacuum are on the same structures. There most ions with two or more negative charges don't bind their last electrons, which only the basis holds in. CCSD(T) is a composite estimate of its basis limit in a vacuum, with ωB97M-V's solvation energy added: Hartree–Fock in quadruple zeta, MP2's correlation extrapolated from triple and quadruple zeta (both by PySCF), and Psi4's DLPNO-CCSD(T) less its local MP2 in triple zeta, with its normal cut-offs, but for a tight one on pairs and looser ones on triples. The bases are jun-cc-pV(n+d)Z for H, B to F and Al to Cl, cc-pwCVnZ for the d block, and aug-cc-pwCVnZ less its highest diffuse shell for the heavier p block, with core potentials from Cu on. The d block's outer cores and the heavier p block's d shells are correlated, and other cores are frozen. On 14 small reactions of ours, the local approximation was 0.014 eV (0.6% of their mean size) from canonical CCSD(T) on average, and at most 0.04 eV (3%), and bound every complex a little too weakly.", "charges_and_bond_orders": "Charges, Wiberg's bond orders (both in intrinsic atomic orbitals) and frontier levels are ωB97M-V's in SMD. Atoms are numbered by their lines in that point's own structure, and angles are in degrees.", "free_energies": "A free energy adds to each method's energy the zero-point and thermal terms of a rigid rotor and harmonic oscillator, with Grimme's free-rotor entropy for soft modes, at 1 mol/L. Each state is the lowest arrangement that was found for it, with no symmetry number or entropy of conformers, so values are for one bond. Changes of conformer and of hydrogen bonds, the moves of protons away from an intermediate's centre or within the reactants' and products' complexes, and a metal's uptake of water are all taken to be fast.", "barriers_and_rates": "The barrier is the largest rise in free energy along the path, from the separate reactants, their complex, or any intermediate that is reached before that rise's top. B3LYP-D4, with estimated thermal terms, judges which minima off the path are so reached. But where such a minimum seemed deep enough to raise the barrier, and its way in lay within about 30 kJ/mol of that top, ωB97M-V at 25 °C settles it for all methods. Every method's barrier is along the path that is lowest by ωB97M-V, which needn't be its own lowest. Rates are Eyring's, with no tunnelling or recrossing. The continuum is that of pure water at 25 °C at every temperature, which is a rough stand-in for a hot or concentrated bath, and its own entropy is counted in the energy. Bringing molecules together costs a gas's entropy here, so a barrier from the separate reactants probably grows too fast with temperature, by roughly 15 kJ/mol in 100 K, and these rates give no reliable activation energy."}, "known_errors": "These calculations missed their check against measurements, in every method. On 31 measured rates of molecules in water, ωB97M-V's barriers are 13 kJ/mol (17%) off on average, which is over a hundredfold in rate. It orders 49 of 53 clearly different pairs of molecules' rates rightly, but its differences are about as far off as the measured ones are large. Against 19 etch rates of Si, Ge and their compounds, each taken as one site's barrier, it's 27 kJ/mol (30%) off, and orders only 16 of 21 clear pairs rightly, so it doesn't predict selectivities. Its 22 activation energies are 30 kJ/mol (51%) too low on average. No molecule tested an oxidation, fluoride's attack on Si, or any bond of Si or Ge but Si–O, and nothing tested HfO₂, ZrO₂, a low-k film or any III–V compound but AlN. In our own tests, three new searches in place of the one, with an earlier and less thorough way of following them up, moved 102 barriers by 4 kJ/mol (6%) on average, 13 of them by over 10, and by at most 26. Converging and vibrating the structures again in a triple-zeta basis on every atom moved 21 smaller cases' barriers by 1.2 kJ/mol (1.4%) on average, and by at most 4. The forces leave out the grid's response. Adding it, on a finer grid, moved 34 structures' free energies by 0.3 kJ/mol on average (0.4% of a typical barrier), and by at most 3.", "separate_reactants": {"about": "The zero of every level is the cluster alone at 1 mol/L, and the etchant together with its waters at 1 mol/L, each in the continuum.", "cluster": {"centre": "Si2", "centre's_charge": 1.97, "centre's_neighbours": [{"atoms": "Si2–C5", "group": "CH₂(Si), which leaves", "length_ang": 1.821, "bond_order": 0.82, "charge": -1.16}, {"atoms": "Si2–O1", "group": "OH", "length_ang": 1.62, "bond_order": 0.81, "charge": -0.9, "hydrogen_bonds_accepted": 0, "angle_from_the_leaving_atom": 112}, {"atoms": "Si2–F3", "group": "F", "length_ang": 1.612, "bond_order": 0.63, "charge": -0.58, "hydrogen_bonds_accepted": 0, "angle_from_the_leaving_atom": 111}, {"atoms": "Si2–F4", "group": "F", "length_ang": 1.612, "bond_order": 0.63, "charge": -0.58, "hydrogen_bonds_accepted": 0, "angle_from_the_leaving_atom": 111}], "highest_filled_eV": -11.476, "lowest_empty_eV": 0.779}, "etchant_with_its_waters": {"molecules": "HF + 3 H₂O", "highest_filled_eV": -11.694}}, "mechanism": "associative: the centre takes a new group, and the bond breaks afterwards", "lowest_path_found": [{"point": "the reactants' complex", "molecules": "Si₂CH₆OF₂ + HF + 3 H₂O", "free_energy_at_25_C_kJ_per_mol": {"ωB97M-V": 21.8, "PBE0-D3(BJ)": 16.8, "r²SCAN-D4": 16.3, "LC-ωPBE-D3(BJ)": 20.0, "CCSD(T)": 25.0, "ωB97M-V in C-PCM": 24.7}, "energy_without_thermal_terms_by_ωB97M-V_kJ_per_mol": -30.3, "centre": "Si2", "centre's_charge": 1.95, "centre's_neighbours": [{"atoms": "Si2–C5", "group": "CH₂(Si), which leaves", "length_ang": 1.824, "bond_order": 0.81, "charge": -1.15}, {"atoms": "Si2–O1", "group": "OH", "length_ang": 1.614, "bond_order": 0.81, "charge": -0.91, "hydrogen_bonds_accepted": 1, "angle_from_the_leaving_atom": 113}, {"atoms": "Si2–F3", "group": "F", "length_ang": 1.614, "bond_order": 0.63, "charge": -0.58, "hydrogen_bonds_accepted": 0, "angle_from_the_leaving_atom": 110}, {"atoms": "Si2–F4", "group": "F", "length_ang": 1.613, "bond_order": 0.64, "charge": -0.58, "hydrogen_bonds_accepted": 0, "angle_from_the_leaving_atom": 112}]}, {"point": "saddle 1", "what": "Between the two ends of its descents, Si2–F7 forms, H17 moves from F7 to O9 and H21 moves from O9 to O1.", "unstable_mode_per_cm": "244i", "that_mode_mostly_changes": ["F7–H17", "Si2–F7", "O9–H17"], "free_energy_at_25_C_kJ_per_mol": {"ωB97M-V": 48.3, "PBE0-D3(BJ)": 53.0, "r²SCAN-D4": 45.0, "LC-ωPBE-D3(BJ)": 51.4, "CCSD(T)": 56.0, "ωB97M-V in C-PCM": 50.7}, "energy_without_thermal_terms_by_ωB97M-V_kJ_per_mol": 7.4, "centre": "Si2", "centre's_charge": 1.91, "centre's_neighbours": [{"atoms": "Si2–C5", "group": "CH₂(Si), which leaves", "length_ang": 1.846, "bond_order": 0.79, "charge": -1.13}, {"atoms": "Si2–O1", "group": "OH", "length_ang": 1.638, "bond_order": 0.78, "charge": -0.91, "hydrogen_bonds_accepted": 1, "angle_from_the_leaving_atom": 122}, {"atoms": "Si2–F3", "group": "F", "length_ang": 1.625, "bond_order": 0.61, "charge": -0.59, "hydrogen_bonds_accepted": 0, "angle_from_the_leaving_atom": 117}, {"atoms": "Si2–F4", "group": "F", "length_ang": 1.661, "bond_order": 0.56, "charge": -0.62, "hydrogen_bonds_accepted": 0, "angle_from_the_leaving_atom": 100}, {"atoms": "Si2–F7", "group": "F", "length_ang": 2.196, "bond_order": 0.2, "charge": -0.6, "hydrogen_bonds_accepted": 1, "angle_from_the_leaving_atom": 84}], "other_changing_bonds": [{"atoms": "F7–H17", "length_ang": 1.19, "bond_order": 0.36}, {"atoms": "O9–H17", "length_ang": 1.16, "bond_order": 0.46}], "other_imaginary_modes_counted_as_real_per_cm": ["20i"]}, {"point": "intermediate 1", "what": "an adduct", "molecules": "Si₂CH₇OF₃ + 3 H₂O", "free_energy_at_25_C_kJ_per_mol": {"ωB97M-V": 22.9, "PBE0-D3(BJ)": 25.8, "r²SCAN-D4": 19.7, "LC-ωPBE-D3(BJ)": 24.4, "CCSD(T)": 26.8, "ωB97M-V in C-PCM": 27.0}, "energy_without_thermal_terms_by_ωB97M-V_kJ_per_mol": -37.3, "centre": "Si2", "centre's_charge": 1.94, "centre's_neighbours": [{"atoms": "Si2–C5", "group": "CH₂(Si), which leaves", "length_ang": 1.86, "bond_order": 0.76, "charge": -1.14}, {"atoms": "Si2–O1", "group": "OH₂", "length_ang": 1.749, "bond_order": 0.55, "charge": -0.72, "hydrogen_bonds_accepted": 0, "angle_from_the_leaving_atom": 120}, {"atoms": "Si2–F3", "group": "F", "length_ang": 1.703, "bond_order": 0.5, "charge": -0.66, "hydrogen_bonds_accepted": 0, "angle_from_the_leaving_atom": 95}, {"atoms": "Si2–F4", "group": "F", "length_ang": 1.643, "bond_order": 0.61, "charge": -0.59, "hydrogen_bonds_accepted": 0, "angle_from_the_leaving_atom": 121}, {"atoms": "Si2–F7", "group": "F", "length_ang": 1.702, "bond_order": 0.5, "charge": -0.66, "hydrogen_bonds_accepted": 0, "angle_from_the_leaving_atom": 95}]}, {"point": "saddle 2", "what": "Between the two ends of its descents, Si2–C5 breaks and H21 moves from O1 to C5.", "unstable_mode_per_cm": "1228i", "that_mode_mostly_changes": ["C5–H21"], "free_energy_at_25_C_kJ_per_mol": {"ωB97M-V": 146.4, "PBE0-D3(BJ)": 144.9, "r²SCAN-D4": 131.0, "LC-ωPBE-D3(BJ)": 147.6, "CCSD(T)": 156.4, "ωB97M-V in C-PCM": 152.9}, "energy_without_thermal_terms_by_ωB97M-V_kJ_per_mol": 96.0, "centre": "Si2", "centre's_charge": 1.97, "centre's_neighbours": [{"atoms": "Si2–C5", "group": "CH₃(Si), which leaves", "length_ang": 2.025, "bond_order": 0.47, "charge": -1.1}, {"atoms": "Si2–O1", "group": "OH", "length_ang": 1.648, "bond_order": 0.77, "charge": -0.92, "hydrogen_bonds_accepted": 0, "angle_from_the_leaving_atom": 128}, {"atoms": "Si2–F3", "group": "F", "length_ang": 1.687, "bond_order": 0.51, "charge": -0.64, "hydrogen_bonds_accepted": 0, "angle_from_the_leaving_atom": 86}, {"atoms": "Si2–F4", "group": "F", "length_ang": 1.64, "bond_order": 0.6, "charge": -0.6, "hydrogen_bonds_accepted": 0, "angle_from_the_leaving_atom": 114}, {"atoms": "Si2–F7", "group": "F", "length_ang": 1.689, "bond_order": 0.52, "charge": -0.64, "hydrogen_bonds_accepted": 0, "angle_from_the_leaving_atom": 87}], "other_changing_bonds": [{"atoms": "C5–H21", "length_ang": 1.351, "bond_order": 0.44}]}, {"point": "the products' complex", "molecules": "SiH₂O₂F₃⁻ + SiCH₆ + H₃O⁺ + H₂O", "free_energy_at_25_C_kJ_per_mol": {"ωB97M-V": -55.3, "PBE0-D3(BJ)": -46.6, "r²SCAN-D4": -62.7, "LC-ωPBE-D3(BJ)": -50.8, "CCSD(T)": -49.5, "ωB97M-V in C-PCM": -42.6}, "energy_without_thermal_terms_by_ωB97M-V_kJ_per_mol": -116.6, "centre": "Si2", "centre's_charge": 2.01, "centre's_neighbours": [{"atoms": "Si2–C5", "group": "CH₃(Si), which leaves", "length_ang": 4.083, "bond_order": 0, "charge": -0.88}, {"atoms": "Si2–O1", "group": "OH", "length_ang": 1.69, "bond_order": 0.64, "charge": -0.84, "hydrogen_bonds_accepted": 1}, {"atoms": "Si2–F3", "group": "F", "length_ang": 1.691, "bond_order": 0.51, "charge": -0.65, "hydrogen_bonds_accepted": 0}, {"atoms": "Si2–F4", "group": "F", "length_ang": 1.723, "bond_order": 0.48, "charge": -0.62, "hydrogen_bonds_accepted": 1}, {"atoms": "Si2–F7", "group": "F", "length_ang": 1.637, "bond_order": 0.59, "charge": -0.6, "hydrogen_bonds_accepted": 0}, {"atoms": "Si2–O8", "group": "OH", "length_ang": 1.659, "bond_order": 0.73, "charge": -0.92, "hydrogen_bonds_accepted": 0}]}], "barrier": {"at_25_C_kJ_per_mol": {"ωB97M-V": 146.4, "PBE0-D3(BJ)": 144.9, "r²SCAN-D4": 131.0, "LC-ωPBE-D3(BJ)": 147.6, "CCSD(T)": 156.4, "ωB97M-V in C-PCM": 152.9}, "range_over_the_methods_kJ_per_mol": 25.4, "that_range_as_percent_of_ωB97M-V's_barrier": 17, "by_ωB97M-V_it_runs": "from the separate reactants to saddle 2", "its_parts_by_ωB97M-V_kJ_per_mol": {"energy_in_a_vacuum": 140.7, "the_continuum": -44.7, "zero_point_energy": 0.0, "thermal_enthalpy": 0.3, "minus_T_times_entropy": 50.0}, "the_same_rise_by_the_structures'_B3LYP-D4_kJ_per_mol": 160.0}, "rates": [{"celsius": 25, "barrier_by_ωB97M-V_kJ_per_mol": 146.4, "log10_of_the_rate_per_second_with_1_mol_per_L_of_etchant": {"ωB97M-V": -12.9, "PBE0-D3(BJ)": -12.6, "r²SCAN-D4": -10.2, "LC-ωPBE-D3(BJ)": -13.1, "CCSD(T)": -14.6, "ωB97M-V in C-PCM": -14.0}, "log10_of_the_dilute_rate_constant_from_the_separate_reactants_by_ωB97M-V_L_per_mol_s": -12.9}, {"celsius": 80, "barrier_by_ωB97M-V_kJ_per_mol": 156.1, "log10_of_the_rate_per_second_with_1_mol_per_L_of_etchant": {"ωB97M-V": -10.2, "PBE0-D3(BJ)": -10.0, "r²SCAN-D4": -7.9, "LC-ωPBE-D3(BJ)": -10.4, "CCSD(T)": -11.7, "ωB97M-V in C-PCM": -11.2}}], "another_path": {"mechanism": "associative: the centre takes a new group, and the bond breaks afterwards", "points": ["the reactants' complex", {"point": "saddle 3", "what": "Between the two ends of its descents, Si2–F7 forms, H17 moves from F7 to O9 and H21 moves from O9 to O10.", "unstable_mode_per_cm": "228i", "that_mode_mostly_changes": ["Si2–F7", "F7–H17", "O9–H17"], "free_energy_at_25_C_kJ_per_mol": {"ωB97M-V": 42.5, "PBE0-D3(BJ)": 44.1, "r²SCAN-D4": 36.4, "LC-ωPBE-D3(BJ)": 44.8, "CCSD(T)": 52.1, "ωB97M-V in C-PCM": 46.8}, "energy_without_thermal_terms_by_ωB97M-V_kJ_per_mol": -10.2, "centre": "Si2", "centre's_charge": 1.92, "centre's_neighbours": [{"atoms": "Si2–C5", "group": "CH₂(Si), which leaves", "length_ang": 1.839, "bond_order": 0.8, "charge": -1.13}, {"atoms": "Si2–O1", "group": "OH", "length_ang": 1.651, "bond_order": 0.73, "charge": -0.88, "hydrogen_bonds_accepted": 1, "angle_from_the_leaving_atom": 122}, {"atoms": "Si2–F3", "group": "F", "length_ang": 1.643, "bond_order": 0.57, "charge": -0.62, "hydrogen_bonds_accepted": 0, "angle_from_the_leaving_atom": 102}, {"atoms": "Si2–F4", "group": "F", "length_ang": 1.617, "bond_order": 0.63, "charge": -0.58, "hydrogen_bonds_accepted": 0, "angle_from_the_leaving_atom": 117}, {"atoms": "Si2–F7", "group": "F", "length_ang": 2.252, "bond_order": 0.19, "charge": -0.61, "hydrogen_bonds_accepted": 1, "angle_from_the_leaving_atom": 84}], "other_changing_bonds": [{"atoms": "F7–H17", "length_ang": 1.21, "bond_order": 0.35}, {"atoms": "O9–H17", "length_ang": 1.145, "bond_order": 0.48}, {"atoms": "O9–H21", "length_ang": 1.03, "bond_order": 0.64}, {"atoms": "O10–H21", "length_ang": 1.533, "bond_order": 0.19}]}, {"point": "intermediate 2", "what": "an adduct", "molecules": "Si₂CH₆OF₃⁻ + H₃O⁺ + 2 H₂O", "free_energy_at_25_C_kJ_per_mol": {"ωB97M-V": 21.1, "PBE0-D3(BJ)": 22.3, "r²SCAN-D4": 16.6, "LC-ωPBE-D3(BJ)": 21.7, "CCSD(T)": 28.6, "ωB97M-V in C-PCM": 31.3}, "energy_without_thermal_terms_by_ωB97M-V_kJ_per_mol": -41.2, "centre": "Si2", "centre's_charge": 1.92, "centre's_neighbours": [{"atoms": "Si2–C5", "group": "CH₂(Si), which leaves", "length_ang": 1.866, "bond_order": 0.75, "charge": -1.13}, {"atoms": "Si2–O1", "group": "OH", "length_ang": 1.701, "bond_order": 0.65, "charge": -0.85, "hydrogen_bonds_accepted": 1, "angle_from_the_leaving_atom": 122}, {"atoms": "Si2–F3", "group": "F", "length_ang": 1.721, "bond_order": 0.49, "charge": -0.66, "hydrogen_bonds_accepted": 0, "angle_from_the_leaving_atom": 94}, {"atoms": "Si2–F4", "group": "F", "length_ang": 1.647, "bond_order": 0.6, "charge": -0.6, "hydrogen_bonds_accepted": 0, "angle_from_the_leaving_atom": 120}, {"atoms": "Si2–F7", "group": "F", "length_ang": 1.743, "bond_order": 0.45, "charge": -0.63, "hydrogen_bonds_accepted": 1, "angle_from_the_leaving_atom": 93}]}, {"point": "saddle 4", "what": "Between the two ends of its descents, Si2–C5 breaks and H21 moves from O9 to C5.", "unstable_mode_per_cm": "1162i", "that_mode_mostly_changes": ["O9–H21", "C5–H21"], "free_energy_at_25_C_kJ_per_mol": {"ωB97M-V": 146.4, "PBE0-D3(BJ)": 145.0, "r²SCAN-D4": 130.2, "LC-ωPBE-D3(BJ)": 148.5, "CCSD(T)": 156.3, "ωB97M-V in C-PCM": 152.6}, "energy_without_thermal_terms_by_ωB97M-V_kJ_per_mol": 90.8, "centre": "Si2", "centre's_charge": 1.98, "centre's_neighbours": [{"atoms": "Si2–C5", "group": "CH₃(Si), which leaves", "length_ang": 2.001, "bond_order": 0.49, "charge": -1.1}, {"atoms": "Si2–O1", "group": "OH", "length_ang": 1.665, "bond_order": 0.73, "charge": -0.88, "hydrogen_bonds_accepted": 1, "angle_from_the_leaving_atom": 128}, {"atoms": "Si2–F3", "group": "F", "length_ang": 1.711, "bond_order": 0.49, "charge": -0.63, "hydrogen_bonds_accepted": 1, "angle_from_the_leaving_atom": 87}, {"atoms": "Si2–F4", "group": "F", "length_ang": 1.633, "bond_order": 0.61, "charge": -0.59, "hydrogen_bonds_accepted": 0, "angle_from_the_leaving_atom": 114}, {"atoms": "Si2–F7", "group": "F", "length_ang": 1.673, "bond_order": 0.53, "charge": -0.63, "hydrogen_bonds_accepted": 0, "angle_from_the_leaving_atom": 88}], "other_changing_bonds": [{"atoms": "C5–H21", "length_ang": 1.329, "bond_order": 0.46}, {"atoms": "O9–H21", "length_ang": 1.336, "bond_order": 0.32}]}, "the products' complex"], "barrier_at_25_C_kJ_per_mol": {"ωB97M-V": 146.4, "PBE0-D3(BJ)": 145.0, "r²SCAN-D4": 130.2, "LC-ωPBE-D3(BJ)": 148.5, "CCSD(T)": 156.3, "ωB97M-V in C-PCM": 152.6}}, "net_reaction": {"about": "That bond's reaction with the neutral reagent, between separate molecules in the continuum with no explicit water, each at 1 mol/L but for water, which is pure. Against eight measured equilibria, ωB97M-V's net reactions are 28 kJ/mol (109%) too favourable for the four in which HF replaces a borate's OH, and 6 (47%) off on average for the rest. Against the NBS tables (Wagman et al., J. Phys. Chem. Ref. Data 11, Suppl. 2, 1982), ωB97M-V in SMD hydrates a lone HF 14 kJ/mol (43%) too weakly, and a water 4 kJ/mol (16%) too strongly, which by itself makes the side with HF too high.", "smiles": "F + O[Si](F)(F)C[SiH3] >> C[SiH3] + O[Si](F)(F)F", "free_energy_at_25_C_kJ_per_mol": {"ωB97M-V": -108.7, "PBE0-D3(BJ)": -102.5, "r²SCAN-D4": -116.5, "LC-ωPBE-D3(BJ)": -100.4, "CCSD(T)": -113.0, "ωB97M-V in C-PCM": -112.9}, "energy_without_thermal_terms_by_ωB97M-V_kJ_per_mol": -102.4}, "other_saddles_or_held_points": {"about": "These are the structures' own B3LYP-D4 energies, with no thermal terms, above the reactants' complex. None is on the paths above.", "list": [{"between": ["the reactants' complex", "an adduct"], "is_a_saddle": true, "energy_kJ_per_mol": 93.6, "changing_bonds_ang": ["O–H 1.53", "Si–F 2.25", "Si–O 1.99", "F–H 1.31", "O–H 1.08", "O–H 1.04"]}, {"between": ["the products' complex", "an adduct"], "is_a_saddle": true, "energy_kJ_per_mol": 160.3, "changing_bonds_ang": ["O–H 1.04", "Si–C 2.12", "C–H 1.41", "O–H 1.23", "O–H 1.50"]}]}, "starts_in_the_search": 8084, "series": ["Si–CH₂SiH₃, with OH or F on the centre, in which what changes is the number of F groups on the centre", "Si(OH)F₂–CH₂SiH₃ with each etchant"], "structures_ang": {"the separate cluster": ["O -2.133 -0.373 -1.530", "Si -1.218 0.187 -0.316", "F -1.182 1.797 -0.374", "F -1.950 -0.107 1.090", "C 0.461 -0.518 -0.341", "Si 1.703 0.136 0.915", "H -3.053 -0.086 -1.651", "H 0.880 -0.361 -1.351", "H 0.367 -1.610 -0.201", "H 1.187 -0.039 2.296", "H 1.958 1.580 0.682", "H 2.980 -0.606 0.781"], "the reactants' complex": ["O -0.968 -0.255 -0.789", "Si -0.988 -0.923 0.680", "F -2.232 -1.943 0.799", "F -1.348 0.206 1.774", "C 0.571 -1.779 1.087", "Si 1.221 -3.033 -0.157", "F -1.008 3.498 0.387", "O -2.355 1.870 -1.340", "O 1.149 2.480 0.718", "O 1.497 0.921 -1.424", "H 0.669 0.401 -1.342", "H 1.351 -1.010 1.230", "H 0.438 -2.291 2.057", "H 2.427 -3.701 0.391", "H 0.192 -4.065 -0.444", "H 1.583 -2.358 -1.428", "H -1.562 0.533 -1.021", "H -1.959 2.526 -0.724", "H -3.290 1.812 -1.087", "H -0.092 3.054 0.542", "H 1.149 1.913 1.506", "H 2.212 0.268 -1.358", "H 1.344 1.876 -0.056"], "saddle 1": ["O -1.309 -0.093 0.725", "Si 0.214 0.119 1.290", "F 0.648 -0.904 2.476", "F -0.046 1.409 2.302", "C 1.564 0.805 0.236", "Si 3.310 0.456 0.824", "F 0.573 -1.711 0.129", "O -3.319 1.507 1.518", "O -1.300 -1.949 -1.254", "O -0.755 -1.196 -3.709", "H -2.011 0.531 1.052", "H 1.440 1.901 0.206", "H 1.475 0.426 -0.794", "H 3.611 -0.997 0.792", "H 4.295 1.153 -0.045", "H 3.503 0.939 2.216", "H -0.326 -1.901 -0.627", "H -3.427 1.520 2.482", "H -3.180 2.437 1.276", "H -1.112 -1.635 -2.196", "H -1.786 -1.225 -0.802", "H -1.495 -1.346 -4.320", "H -0.565 -0.246 -3.779"], "intermediate 1": ["O 1.148 -0.050 -0.714", "Si 0.761 1.549 -1.307", "F -0.003 0.743 -2.598", "F 1.789 2.255 -2.376", "C -0.784 2.411 -0.736", "Si -1.830 1.387 0.433", "F 1.726 2.118 -0.026", "O -0.104 -2.208 -1.187", "O -0.101 -2.688 1.533", "O 1.780 -0.664 1.670", "H 1.489 -0.216 0.245", "H -1.419 2.661 -1.602", "H -0.530 3.347 -0.211", "H -3.051 2.130 0.843", "H -1.072 1.038 1.663", "H -2.262 0.118 -0.210", "H -0.209 -2.486 -0.245", "H 0.627 -0.888 -1.018", "H -1.005 -2.061 -1.517", "H 0.113 -3.584 1.841", "H -0.925 -2.456 1.992", "H 2.680 -1.010 1.774", "H 1.181 -1.444 1.752"], "saddle 2": ["O 1.156 -1.034 -1.246", "Si 0.406 0.400 -1.558", "F -0.791 -0.376 -2.457", "F 0.888 1.236 -2.885", "C -1.105 1.274 -0.532", "Si -2.994 1.109 -0.337", "F 1.454 1.303 -0.588", "O 1.039 -0.684 2.406", "O -1.035 -0.944 0.869", "O 3.152 -1.125 0.686", "H 1.908 -1.006 -0.616", "H -1.135 1.841 -1.486", "H -0.718 1.967 0.227", "H -3.327 1.030 1.103", "H -3.484 -0.102 -1.035", "H -3.645 2.307 -0.920", "H -0.944 -1.782 0.384", "H 1.844 -0.867 1.865", "H 1.078 -1.304 3.150", "H -0.232 -0.883 1.492", "H -0.988 0.058 0.046", "H 3.622 -1.972 0.753", "H 3.848 -0.448 0.678"], "the products' complex": ["O -0.096 -0.183 -1.707", "Si -1.172 -1.433 -1.339", "F -0.294 -2.492 -2.323", "F -2.061 -0.309 -0.382", "C 0.950 -0.249 1.942", "Si 2.413 -0.503 0.808", "F -2.482 -1.601 -2.307", "O -0.992 -2.463 -0.051", "O 0.060 2.207 -0.953", "O -1.760 2.120 0.770", "H 0.635 -0.438 -2.290", "H 1.138 0.593 2.627", "H 0.041 -0.028 1.365", "H 2.225 -1.675 -0.084", "H 2.639 0.695 -0.046", "H 3.655 -0.731 1.596", "H -2.054 1.227 0.487", "H -0.671 2.285 -0.204", "H 0.017 1.211 -1.278", "H 0.766 -1.152 2.546", "H -1.385 -2.143 0.774", "H 0.934 2.350 -0.545", "H -2.506 2.714 0.590"], "saddle 3": ["O 1.041 0.311 0.569", "Si -0.280 1.118 -0.005", "F 0.527 2.486 -0.426", "F -0.729 0.682 -1.496", "C -1.595 1.766 1.105", "Si -1.151 1.811 2.929", "F -1.209 -0.882 0.452", "O 2.873 -0.433 -1.416", "O -0.868 -2.572 -1.152", "O 1.025 -1.909 -2.746", "H 0.843 -0.561 0.945", "H -1.819 2.800 0.792", "H -2.514 1.171 0.996", "H -0.914 0.442 3.451", "H 0.080 2.614 3.148", "H -2.255 2.427 3.709", "H -1.028 -1.754 -0.368", "H 3.146 0.355 -1.910", "H 2.327 -0.091 -0.674", "H -0.627 -3.399 -0.702", "H -0.086 -2.325 -1.775", "H 1.736 -1.379 -2.294", "H 1.475 -2.677 -3.130"], "intermediate 2": ["O -0.605 0.163 1.787", "Si -0.223 -1.484 1.595", "F 0.930 -1.339 2.864", "F -1.051 -2.582 2.501", "C 1.035 -2.072 0.349", "Si 1.839 -0.703 -0.641", "F -1.522 -1.555 0.435", "O -1.461 1.783 0.006", "O 0.565 3.137 -0.858", "O -2.247 -0.022 -1.636", "H -0.065 0.610 2.456", "H 0.566 -2.760 -0.372", "H 1.846 -2.614 0.862", "H 2.877 -1.248 -1.557", "H 2.498 0.290 0.248", "H 0.844 0.024 -1.472", "H -1.986 -0.728 -1.001", "H -0.669 2.316 -0.353", "H -1.113 1.156 0.745", "H 0.310 3.961 -1.306", "H 1.067 2.636 -1.521", "H -1.650 -0.126 -2.393", "H -1.788 1.156 -0.737"], "saddle 4": ["O 2.166 -0.340 -0.529", "Si 1.186 0.951 -0.910", "F 0.208 -0.010 -1.933", "F 1.622 1.876 -2.183", "C -0.501 1.542 -0.010", "Si -2.389 1.250 0.179", "F 2.035 1.924 0.154", "O -0.614 -2.515 -0.957", "O -0.457 -0.849 1.136", "O 2.019 -1.017 2.162", "H 1.950 -1.167 -0.985", "H -0.634 2.071 -0.978", "H -0.227 2.283 0.751", "H -2.702 1.035 1.607", "H -2.795 0.081 -0.631", "H -3.080 2.466 -0.307", "H 0.402 -0.993 1.623", "H -0.440 -1.775 -1.569", "H -1.509 -2.819 -1.173", "H -0.537 -1.578 0.460", "H -0.395 0.309 0.473", "H 2.350 -1.905 2.365", "H 2.341 -0.820 1.255"]}, "run_times": ["search by a learned potential (OrbMol-v2) plus a model of solvation, 4 runs (11 to 23 atoms): 79 to 1,401 s each on 16 vCPUs (AMD EPYC).", "convergence of saddles, with the descents to their ends, by B3LYP-D4 in C-PCM water, in PySCF, 6 runs (23 atoms): 407 to 859 s each on 8 vCPUs (AMD EPYC).", "relaxation of the lowest candidates by B3LYP-D4 in C-PCM water, in PySCF, 5 runs (23 atoms): 179 to 481 s each on 8 vCPUs (AMD EPYC, Intel Xeon).", "vibrations by B3LYP-D4 in C-PCM water, in PySCF, 8 runs (23 atoms): 391 to 605 s each on 16 vCPUs (AMD EPYC).", "def2-TZVPD single points in PySCF, in four functionals in SMD water, and in ωB97M-V also in C-PCM and a vacuum, 17 runs (2 to 23 atoms): 11 to 906 s each on 4 vCPUs (AMD EPYC, Intel Xeon).", "relaxation of the lowest candidates by B3LYP-D4 in C-PCM water, in PySCF, 9 runs (2 to 12 atoms): 12 to 158 s each on 4 vCPUs (AMD EPYC, Intel Xeon).", "vibrations by B3LYP-D4 in C-PCM water, in PySCF, 6 runs (2 to 12 atoms): 7 to 220 s each on 4 vCPUs (AMD EPYC, Intel Xeon).", "search by a learned potential (OrbMol-v2) plus a model of solvation, 3 runs (2 to 8 atoms): 11 to 93 s each on 4 vCPUs (AMD EPYC, Intel Xeon)."]}